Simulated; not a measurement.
{"formula": "ScBeB14", "space_group": "Imma", "property": "band gap", "method": {"name": "HSE06, without phonons or spin–orbit coupling", "program": "dft", "known_error": "In our tests HSE06 closed several narrow gaps, of up to 0.3 eV, and an optical one of 0.75 eV. A zero can also be false where the real crystal has a lower symmetry."}, "caution": "The crystal's structure or ground state is in some doubt; see the notes after the results.", "values": {"band_gap_eV": 0.0, "sizes_of_the_largest_moments_within_atomic_spheres_μB": {"Sc": 0.29}}, "structure": {"cell": {"a": 5.747, "b": 10.212, "c": 8.095}, "sites": [["Sc", "4e", 0, 0.25, 0.6462], ["Be", "4c", 0.25, 0.25, 0.25], ["B", "8h", 0, 0.0917, 0.1696], ["B", "8h", 0, 0.1572, 0.3705], ["B", "8h", 0, 0.1668, 0.9664], ["B", "16j", 0.1616, 0.0609, 0.8381], ["B", "16j", 0.2474, 0.0819, 0.4533]], "relaxed_in": "r²SCAN", "starting_structure": "a guess, made by putting other elements into another crystal's structure, and relaxing or resizing it with learned potentials"}, "ground_state": {"method": "r²SCAN", "program": "dft", "energy_above_hull_meV_per_atom": 0, "band_gap_eV": 0.0, "magnetic_order": "antiferromagnetic", "kind_of_order_is_decided_in_this_method": false}, "notes_on_the_results": {"notes": ["The remaining notes are on the crystal's structure and ground state.", "The magnetic order is undecided, since the lowest states are too close to rank with confidence. Only some starts reach its moments, and DFT often gives such a metal moments that the real one lacks, so this one's may not be real."]}, "run_times": {"this_property": ["HSE06 single point with band energies (64 atoms, 32 k-points, bands at 3 k-points, spin-polarised): 2.5 min on 32 vCPUs (Intel Xeon)."]}}